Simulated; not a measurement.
{"formula": "MgRhAl2", "space_group": "Cmcm", "property": "relaxed structure and formation energy", "method": {"name": "r²SCAN", "program": "dft", "known_error": "On alloys and other crystals with few anions or none in our tests, it missed measured formation enthalpies by 0.05 eV per atom and volumes by 1.5% on average. Its competing phases and elements may have used any of our builds. Put on one zero, their energies agreed within 0.13 meV per atom in nine of ten, but about one magnetic run in fifty ended in another state."}, "notes": ["A learned potential took the relaxation's first steps, and DFT finished it. No distortion of lower symmetry was looked for, except any that an order of spins or orbitals brings, so the crystal may be unstable against one.", "The hull is built from a list of measured and predicted phases of these elements, in the same method. Most of those were relaxed by a learned potential and then loosely by DFT, which in a few left the potential's cell as it was.", "In our tests the cohesive energies of 22 transition metals missed by 0.4 eV per atom on average, and a compound carries its elements' errors in proportion.", "The states at the Fermi level are averaged over about 0.1 eV.", "The formation energy is relative to hcp Mg, fcc Rh and fcc Al.", "Our list of phases has no other structure of this formula, so none was compared."], "structure": {"cell": {"a": 3.911, "b": 9.303, "c": 7.344}, "sites": [["Mg", "4c", 0, 0.0576, 0.25], ["Rh", "4c", 0, 0.7711, 0.25], ["Al", "8f", 0, 0.3513, 0.0575]], "relaxed_in": "r²SCAN", "before_relaxation": {"source": "a calculated one from the Alexandria database", "space_group": "Cmcm", "cell": {"a": 3.763, "b": 9.423, "c": 7.639}, "sites": [["Mg", "4c", 0, 0.0545, 0.25], ["Rh", "4c", 0, 0.7685, 0.25], ["Al", "8f", 0, 0.3537, 0.054]]}}, "values": {"formation_energy_eV_per_atom": -0.602, "energy_above_hull_meV_per_atom": 58, "cohesive_energy_eV_per_atom": 4.19, "band_gap_eV": 0.0, "states_at_fermi_level_per_eV_per_atom": 0.38, "unenhanced_sommerfeld_coefficient_mJ_per_K2_per_mol_of_atoms": 0.88, "density_g_per_cm3": 4.5, "volume_Å3_per_atom": 16.7, "magnetic_order": "none", "dimensions_of_bonding": 3, "is_polar": false, "nearest_neighbours_Å": {"Rh–Al": 2.53, "Mg–Rh": 2.67}, "neighbours": {"Mg": "3 Rh (1 at 2.67 and 2 at 2.79 Å) and 10 Al (6 at 3.08 and 4 at 3.11 Å)", "Rh": "6 Al at 2.53 Å and 3 Mg (1 at 2.67 and 2 at 2.79 Å)", "Al": "3 Rh at 2.53 Å, 4 Al (1 at 2.83, 2 at 2.84 and 1 at 2.89 Å) and 5 Mg (3 at 3.08 and 2 at 3.11 Å)"}, "shortest_distances_of_other_pairs_Å": {"Mg–Mg": 3.83, "Rh–Rh": 3.91}, "lowest_mixture_of_other_formulas": [{"formula": "Rh2Al5", "space_group": "P6_3/mmc", "share_of_atoms": 0.583, "formation_energy_eV_per_atom": -0.797, "structure_is_from": "the Materials Project"}, {"formula": "Mg", "share_of_atoms": 0.25}, {"formula": "RhAl", "space_group": "Pm-3m", "share_of_atoms": 0.167, "formation_energy_eV_per_atom": -1.167, "structure_is_from": "the Materials Project"}], "energy_above_that_mixture_meV_per_atom": 58}, "notes_on_the_results": {"notes": ["No moments survive from a start with parallel spins."]}, "run_times": {"relaxation_and_ground_state": ["The learned potential PET-MAD, first guess at the structure, which DFT may not use (8 atoms): 15 s on 4 vCPUs (AMD EPYC).", "r²SCAN single point, 4 runs (8 atoms): from 5 s (240 k-points, light settings) to 14 s (800 k-points) on 4 vCPUs (AMD EPYC), summing to 38 s.", "r²SCAN relaxation, 2 runs (8 atoms): 9 s (800 k-points, 5 steps) and 15 s (288 k-points, 12 steps) on 16 vCPUs (AMD EPYC).", "r²SCAN single point with band energies (8 atoms, 400 k-points, bands at 292 k-points): 8 s on 16 vCPUs (AMD EPYC).", "Together these used 12 vCPU-minutes."]}}